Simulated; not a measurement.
{"formula": "Ca3Ni4Sn4", "space_group": "I-43m", "property": "electric field gradients and quadrupole couplings", "method": {"name": "r²SCAN", "program": "our DFT code", "known_error": "In our tests on 74 crystals, none a known magnet or with a U, 83 quadrupole couplings lay typically 10% from the measured ones, but small ones can be far off, and in four salts with nearly degenerate d orbitals Fe's Mössbauer splittings were mostly 1.6 to 3 times too large."}, "notes": ["The gradients are for atoms at rest. Vzz is the tensor's principal value of largest size. A coupling is the size of eQVzz/h, for the isotope's tabulated quadrupole moment Q (Stone, IAEA, INDC(NDS)-0833, 2021).", "Spin–orbit coupling is left out, which can move the gradients at and beside Sn. In our tests it moved some heavy elements' by next to nothing, and Bi's in Bi₂Se₃ by over half.", "The gradient at Ni is less sure than the known error says. In our repeats of gradients over 0.3 × 10²¹ V/m² that passed our other checks, our DFT code's and VASP's sizes differed by over a quarter at 17 of 48 sites of Ni and 12 of 44 of Ir, against 4% of all others.", "The gradients are those of the magnetic state, whose order, uneven filling of the orbitals or slight distortion can give a site a gradient or an asymmetry that the structure's symmetry forbids. Where it makes a site's atoms differ, the largest is given. An NQR line leaves out the hyperfine field of that order, which would split it."], "caution": "Some of these results are doubtful; see the notes after them.", "structure": {"cell": {"a": 7.718}, "sites": [["Ca", "6b", 0, 0.5, 0.5], ["Ni", "8c", 0.1197, 0.1197, 0.1197], ["Sn", "8c", 0.3031, 0.3031, 0.3031]], "relaxed_in": "r²SCAN", "starting_structure": "a calculated one from the Alexandria database"}, "values": {"sites": {"Ca": {"Vzz_1e21_V_per_m2": -4.34, "asymmetry": 0.0, "Vzz_axis": "along ⟨100⟩", "isotope": "43Ca", "quadrupole_coupling_size_MHz": 4.29, "highest_NQR_line_MHz": 0.918}, "Ni": {"Vzz_1e21_V_per_m2": -0.96, "asymmetry": 0.0, "isotope": "61Ni", "quadrupole_coupling_size_MHz": 3.78, "highest_NQR_line_MHz": 1.89}, "Sn": {"Vzz_1e21_V_per_m2": -19.5, "asymmetry": 0.0}}}, "ground_state": {"method": "r²SCAN", "program": "our DFT code", "energy_above_hull_meV_per_atom": 16, "magnetic_order": "ferromagnetic"}, "notes_on_the_results": {"notes": ["Among the atoms of Ca, Vzz lies along 3 different directions.", "At Ni and Sn, a coarser mesh of k-points may change the gradient by up to a quarter, or by 0.04 × 10²¹ V/m² where it is small.", "The remaining notes are on the crystal's structure and ground state.", "DFT often gives a metal weak moments that the real one lacks, so this one's may not be real."]}, "run_times": {"this_property": ["Our DFT code, r²SCAN single point with electric field gradients (11 atoms, 10×10×10 k-mesh, spin-polarised): 43 s on 16 vCPUs (AMD EPYC).", "Our DFT code, r²SCAN single point with electric field gradients (11 atoms, 8×8×8 k-mesh, spin-polarised): 94 s on 4 vCPUs (AMD EPYC).", "Together these used 18 vCPU-minutes."]}}